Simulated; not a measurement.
{"material": "amorphous Sb₅₀Te₅₀", "family": "selector and phase-change alloys", "design": {"base": "Sb", "second": "Te", "second_percent": 50, "third": null, "third_percent": 0, "fourth": null, "fourth_percent": 0}, "nominal_atomic_percent": {"Sb": 50.0, "Te": 50.0}, "method": "A learned potential (a NEP) cooled 6 melts of about 100 atoms (starting temperature 1200 K) at 0.7 to 2.1 K/ps, under 0.3 GPa, and another, PET-MAD, annealed them. r²SCAN+rVV10 then relaxed each glass's atoms and volume at 0 K. The melts were cooled under a load, which was chosen to bring six trial glasses near their measured densities. So fast a quench leaves more disorder than a real glass has, and the composition may really crystallise or unmix. The cells were relaxed in r²SCAN+rVV10 at one k-point, without spin, first by VASP and then more tightly by our DFT code, which moved a cell's atoms by up to 0.83 Å. The density, the neighbours, the spectrum and HSE06's levels are our DFT code's, of the cells as it left them. The moduli, the formation energy and any dielectric constant are VASP's, of the cells as VASP had left them. A cell counts as relaxed if no force is over 0.15 eV/Å. A learned potential proposes how the ions follow a strain or a field, and directions in which it slides are pinned. That can leave one cell's modulus a fifth too high. The moduli are Voigt's averages, an upper bound. Neighbours are counted within 0.4 Å of the sum of their covalent radii but not across four-membered rings, and their means are over the atoms. The mean bond length averages each kind of bond's median. The formation energy is from the elements' crystals and molecules, whose runs had their own cutoff and k-meshes, with no correction. The electrons' responses are plain r²SCAN's. The spectrum is our DFT code's, of independent electrons on a 2×2×2 mesh, with the empty bands raised by HSE06's shift. Tauc's line is fitted where α is 100,000 to 400,000 per cm. The index is at 1550 nm, from that spectrum alone. The index leaves out the defects' absorption, below the Tauc gap or under 0.25 eV in r²SCAN. A nearly gapless cell's index can be a fifth from the others'. The gap between a cell's HSE06 levels is left out where its gap at Γ in r²SCAN+rVV10 is under 0.25 eV, as such a cell may have a lower state with spin.", "check_against_measurements": {"summary": "Against measurements on chalcogenide films and glasses, this method's mean error, and its root-mean-square error in a change, were: density 3% low and 4% (32 cases, and 1 with no value); Young's modulus 14% low and 20% (32 cases); index 7% high and 11% (18 cases); dielectric constant κ 4% high and 24% (8 cases, and 2 with no value); Tauc gap 22% low and 29% (27 cases). Over amorphous materials of all sorts, they were 1% high and 2% for 50 bond lengths, and 1% high and 13% for 53 coordination numbers. Between like materials the Tauc gap did no better than predicting no change. There were too few cases to judge dielectric constant κ. No formation energy or thermal conductivity was compared. The check didn't have our DFT code's relaxation, spectra and levels, so the errors with those are untested.", "properties": {"density": {"bar": "met", "least_change_taken_as_resolved": "10%"}, "Young's modulus": {"bar": "missed, with an error in a change of 20%, against a bar of 13% and 44% for predicting no change", "least_change_taken_as_resolved": "22%"}, "refractive index": {"bar": "missed, with an error in a change of 11%, against a bar of 3.5% and 22% for predicting no change", "least_change_taken_as_resolved": "13%"}, "mean bond length": {"bar": "missed, with an error in a change of 2.7% among films, against a bar of 2% and 22% for predicting no change", "least_change_taken_as_resolved": "4%"}, "mean coordination number": {"bar": "missed, with an error in a change of 13% (15% among films), against a bar of 10% and 69% for predicting no change", "least_change_taken_as_resolved": "17%"}}, "failed": {"Tauc gap, between like materials": "an error in a change of 29%, against a bar of 9% and 24% for predicting no change"}}, "caution": "Some of these results are doubtful; see the notes after them.", "density_g_per_cm3": {"mean": 5.913, "standard_error": 0.024, "cells": 5}, "youngs_modulus_gpa": null, "refractive_index": {"mean": 5.218, "standard_error": 0.094, "cells": 5}, "tauc_gap_ev": {"mean": 0.581, "standard_error": 0.029, "cells": 5}, "mean_coordination": {"mean": 2.672, "standard_error": 0.024, "cells": 5}, "mean_bond_length_angstrom": {"mean": 2.892, "standard_error": 0.004, "cells": 5}, "formation_energy_ev_per_atom": {"mean": 0.029, "standard_error": 0.003, "cells": 5}, "reuss_lower_bound_on_youngs_modulus_gpa": null, "neighbours": {"Sb": {"Sb": {"number": 1.088, "median_distance_angstrom": 2.916}, "Te": {"number": 2.104, "median_distance_angstrom": 2.887}}, "Te": {"Sb": {"number": 2.104, "median_distance_angstrom": 2.887}, "Te": {"number": 0.048, "median_distance_angstrom": 2.839}}}, "spectrum": {"note": "Near and below the gap it includes the defect states that so fast a quench leaves. There one cell's transition can dominate, and so coarse a mesh can exaggerate it.", "photon_energy_ev": [0.1, 0.6, 1.1, 1.6, 2.1, 2.6, 3.1, 3.6], "epsilon_2": [0.0, 4.393, 11.865, 20.536, 24.813, 23.788, 20.015, 15.794]}, "each_cells_hse06_gap_between_levels_at_gamma_ev": null, "hse06_shift_of_the_spectrum_ev": 0.231, "each_cells_refractive_index": [5.124, 5.06, 5.03, 5.498, 5.401], "notes_on_the_results": {"why_null": "Values of each_cells_hse06_gap_between_levels_at_gamma_ev, youngs_modulus_gpa and reuss_lower_bound_on_youngs_modulus_gpa that aren't known to be sound are left out.", "remarks": ["3 of the 6 melts showed Bragg peaks at first, and ended amorphous only when cooled again, faster.", "1 of the 6 melts ended with crystallites or stacked layers, and is left out.", "Cell 2 gave no response to a field. The electrons didn't reach self-consistency.", "Cell 3 gave no response to a field. The electrons didn't reach self-consistency.", "Cell 4 gave no response to a field. As VASP had left it, its gap in r²SCAN is under 0.25 eV, which is too narrow for a finite field.", "HSE06's highest filled and lowest empty levels at Γ may be a defect's.", "HSE06's shift is how much further apart it puts the six levels on each side of the gap, on average, than r²SCAN does.", "Tauc's line is fitted to the cells' mean r²SCAN spectrum of independent electrons, raised by HSE06's shift, where α is 100,000 to 400,000 cm⁻¹.", "The cells that have a spectrum have a mean density of 5.913 g/cm³.", "These cells' mean spectrum absorbs at the index's wavelength (α is about 50,000 cm⁻¹), so that figure is the real part."]}, "run_times": ["melt and quench on a learned NEP in LAMMPS, and an anneal on PET-MAD-S 1.6, 6 runs (100 atoms): 1,160 to 1,489 s each on 4 vCPUs (AMD EPYC).", "r²SCAN+rVV10 relaxation in our DFT code, 5 runs (100 atoms): 143 to 884 s each on 8 vCPUs (AMD EPYC, Intel Xeon).", "r²SCAN optical spectrum and HSE06 levels in our DFT code, 5 runs (100 atoms): 145 to 417 s each on 16 vCPUs (AMD EPYC, Intel Xeon)."]}